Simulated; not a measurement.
{"formula": "C16H16BFeP", "space_group": "P-1", "property": "orbital make-up of the electronic states", "method": {"name": "r²SCAN+rVV10, with Löwdin's projections of the states", "program": "our DFT code", "known_error": "In our tests on 61 crystals, our DFT code and VASP agreed within 0.05 eV on a centre and 1 point on a share nine times in ten, but another choice of orbitals often changes a share by 10 to 60% of itself, and typically moves a centre by 0.1 eV, or by 0.3 for an early metal's d and 0.7 for a metal's p."}, "notes": ["Our DFT code projects the states on free atoms' orbitals, made orthogonal by Löwdin's method, and our own script averages over energy, so counts and shares are approximate.", "A shell's centre is the mean energy of the middle 80% of its filled states, over all its element's atoms, and its marks are the means around their 10% and 90% points. Its count includes its share of the bonds, so a formally empty shell has one too.", "Energies are from the valence-band top, and states are counted down to −12 eV, or −17 for B 2p, C 2p and P 3p. A shell may have gaps between its marks, so its centre is a mean and needn't be a level. Weight in a distant band can pull a mark far out, and the centre too.", "The shares of the highest filled and the lowest empty state are means over any states that are degenerate with them. Those within 0.3 eV can differ, since a flatter band nearby can outweigh that state.", "The rest of the states lies in shells that aren't named, such as most elements' outer s, or in no orbital, as between the atoms. Most metals' empty p shells aren't projected on, so their neighbours' counts and shares take in part of that weight.", "The remaining notes are on the crystal's structure and ground state.", "In a crystal of molecules, the gap in r²SCAN+rVV10 was typically 35 to 45% narrower than by G₀W₀ in our tests."], "structure": {"cell": {"a": 7.289, "b": 8.89, "c": 11.731, "alpha": 73.05, "beta": 83.58, "gamma": 67.27}, "sites": [["Fe", "2i", 0.1051, 0.2173, 0.1634], ["B", "2i", 0.2642, 0.723, 0.1636], ["C", "2i", 0.0597, 0.1454, 0.3392], ["C", "2i", 0.0612, 0.0227, 0.2803], ["C", "2i", 0.097, 0.6974, 0.7107], ["C", "2i", 0.0993, 0.8901, 0.8061], ["C", "2i", 0.1944, 0.7195, 0.8002], ["C", "2i", 0.2023, 0.3154, 0.9957], ["C", "2i", 0.1988, 0.2944, 0.576], ["C", "2i", 0.24, 0.1398, 0.0201], ["C", "2i", 0.2597, 0.3553, 0.461], ["C", "2i", 0.2977, 0.3387, 0.0854], ["C", "2i", 0.3344, 0.2204, 0.6695], ["C", "2i", 0.3602, 0.0502, 0.1268], ["C", "2i", 0.3945, 0.1772, 0.1664], ["C", "2i", 0.4066, 0.7362, 0.4685], ["C", "2i", 0.4566, 0.3403, 0.4388], ["C", "2i", 0.4674, 0.7955, 0.3527], ["P", "2i", 0.2944, 0.8823, 0.2311], ["H", "2i", 0.046, 0.3039, 0.5937], ["H", "2i", 0.1143, 0.4144, 0.9226], ["H", "2i", 0.1375, 0.5817, 0.6843], ["H", "2i", 0.1336, 0.9426, 0.8693], ["H", "2i", 0.1648, 0.1221, 0.4063], ["H", "2i", 0.1612, 0.8034, 0.0757], ["H", "2i", 0.155, 0.4143, 0.3876], ["H", "2i", 0.1794, 0.0831, 0.972], ["H", "2i", 0.1846, 0.644, 0.2405], ["H", "2i", 0.2525, 0.7496, 0.4861], ["H", "2i", 0.296, 0.4581, 0.0918], ["H", "2i", 0.2865, 0.1743, 0.7593], ["H", "2i", 0.3189, 0.6236, 0.8542], ["H", "2i", 0.4316, 0.6378, 0.1404], ["H", "2i", 0.4738, 0.1536, 0.2462], ["H", "2i", 0.498, 0.6104, 0.6509]], "relaxed_in": "r²SCAN+rVV10", "starting_structure": "a measured one from the Crystallography Open Database"}, "values": {"filled_shells": {"Fe 3d": {"electrons_per_atom": 6.7, "centre_eV": -0.76, "lower_mark_eV": -3.8, "upper_mark_eV": 0.0}, "B 2p": {"electrons_per_atom": 2.8, "centre_eV": -2.78, "lower_mark_eV": -4.9, "upper_mark_eV": -1.9}, "C 2p": {"electrons_per_atom": 3.1, "centre_eV": -5.64, "lower_mark_eV": -11.4, "upper_mark_eV": -2.0}, "P 3p": {"electrons_per_atom": 2.6, "centre_eV": -6.0, "lower_mark_eV": -11.2, "upper_mark_eV": -2.6}, "H 1s": {"electrons_per_atom": 0.7, "centre_eV": -6.06, "lower_mark_eV": -9.6, "upper_mark_eV": -2.7}}, "shares_within_0.3_eV_of_the_valence_band_top_percent": {"Fe 3d": 76, "C 2p": 20, "H 1s": 1, "the rest": 3}, "shares_within_0.3_eV_of_the_conduction_band_bottom_percent": {"C 2p": 64, "Fe 3d": 25, "P 3p": 2, "H 1s": 1, "B 2p": 1, "the rest": 7}, "shares_of_the_highest_filled_state_percent": {"Fe 3d": 76, "C 2p": 20, "H 1s": 1, "B 2p": 1, "the rest": 3}, "shares_of_the_lowest_empty_state_percent": {"C 2p": 68, "Fe 3d": 18, "P 3p": 3, "H 1s": 2, "B 2p": 1, "the rest": 9}}, "ground_state": {"method": "r²SCAN+rVV10", "program": "our DFT code", "energy_above_hull_meV_per_atom": 235, "magnetic_order": "none"}, "run_times": {"this_property": ["Our DFT code, r²SCAN+rVV10 single point with density of states (70 atoms, 48 k-points, 315-point k-mesh for the density of states): 3.4 min on 16 vCPUs (AMD EPYC)."]}}